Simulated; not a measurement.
{"material": "amorphous Ga₀.₇Zr₀.₃O₁.₆₅ on Si", "family": "amorphous insulators on silicon, germanium and other cubic channels", "design": {"channel": "Si", "host": "Ga", "guest": "Zr", "share": 0.3, "nitrogen": 0}, "what": "one cell of amorphous Ga₀.₇Zr₀.₃O₁.₆₅", "formula": "Ga30Zr13O71", "method": "Quenched from the melt with the learned potential PET-MAD, which also gave the vibrations, and relaxed with its cell in r²SCAN (our DFT code). The gap with vibrations is from one snapshot, so its difference from the gap at rest is noisy. A gap is at Γ. It passes over one filled level for every 20 anions, and up to as many empty ones that are spread over fewer than ten atoms. The optical permittivity is from r²SCAN in VASP.", "check_against_measurements": {"summary": "This method failed its check, against internal photoemission from one group on 12 channels and photoemission from seven groups on silicon. Between channels, a change in the insulator's conduction edge over the channel's valence edge was 0.68 eV off (root mean square), where 0.5 was allowed and predicting no change gives 0.70. A change of insulator was 0.69 eV off for electrons, against 0.64, and 0.87 for holes, against 0.92. Without silica, both were about twice as far off as predicting no change. Against internal photoemission, the conduction edges of insulators other than silica lay 0.5 eV too low on silicon, on average, and 0.5 eV too high on germanium. Barriers for holes were 0.7 eV too high on average, and Al₂O₃'s and HfO₂'s on silicon 0.9 to 2.3 eV too high. Nine of the alloy channels weren't compared, SiGe among them. The channel's gap, which the barrier for electrons subtracts, is unchecked, as are the density, the permittivity and the bonds.", "properties": {}}, "caveats": ["By our own rule, a cell is partly crystallised if its cations' strongest Bragg peak is over half a perfect crystal's. Glassy ones have 0.15 to 0.4 of it, and some lie between.", "The hybrid's gaps of these glasses can miss those of real films by about 2 eV either way. Silica's is 9.9 eV against a measured 8.9 (Afanas'ev and Stesmans, 2000)."], "quench_ps": 13.8, "partly_crystallised": false, "density_g_cm3": 5.043, "optical_permittivity_zz": 3.652, "gap_ev": {"r2scan": 3.643, "hse06": 4.741, "dielectric_dependent_pbe0": 5.716, "dielectric_dependent_pbe0_with_vibrations": 5.46}, "cations": {"Ga": {"anions_around": 4.567, "median_bond_angstrom": 1.89}, "Zr": {"anions_around": 6.077, "median_bond_angstrom": 2.121}}, "largest_force_left_ev_angstrom": 0.015, "structure_from_learned_potential": {"lattice_angstrom": [[11.346, 0.0, 0.0], [0.0, 11.346, 0.0], [0.0, 0.0, 11.346]], "sites_fractional": [["Zr", 0.8147, 0.1027, 0.1103], ["Ga", 0.8464, 0.0719, 0.4077], ["Ga", 0.7079, 0.4865, 0.5367], ["Ga", 0.3854, 0.4182, 0.3197], ["Ga", 0.9, 0.2242, 0.8561], ["O", 0.3914, 0.1657, 0.5073], ["O", 0.9248, 0.8597, 0.5254], ["O", 0.6761, 0.4025, 0.2111], ["Ga", 0.3796, 0.2338, 0.0935], ["O", 0.4804, 0.5579, 0.0144], ["O", 0.0098, 0.1754, 0.1572], ["O", 0.7561, 0.5591, 0.3928], ["Ga", 0.9132, 0.4904, 0.3817], ["O", 0.6151, 0.7452, 0.3795], ["O", 0.3047, 0.4825, 0.1827], ["O", 0.2355, 0.4316, 0.8975], ["O", 0.5177, 0.9612, 0.2734], ["O", 0.2241, 0.6348, 0.3531], ["O", 0.8556, 0.1324, 0.5607], ["Ga", 0.9396, 0.535, 0.7178], ["O", 0.3865, 0.6246, 0.5601], ["Ga", 0.607, 0.5507, 0.899], ["Ga", 0.0905, 0.8631, 0.5067], ["Ga", 0.081, 0.2565, 0.0376], ["O", 0.6417, 0.1711, 0.0992], ["O", 0.0934, 0.5096, 0.6701], ["Zr", 0.1446, 0.3622, 0.7545], ["O", 0.3198, 0.8144, 0.1492], ["O", 0.9606, 0.3433, 0.442], ["Ga", 0.9531, 0.2609, 0.2962], ["O", 0.785, 0.7606, 0.2428], ["Zr", 0.1847, 0.7909, 0.0072], ["Ga", 0.8737, 0.3009, 0.5777], ["O", 0.5458, 0.09, 0.8708], ["O", 0.4836, 0.5544, 0.2829], ["O", 0.4995, 0.8174, 0.7083], ["O", 0.2512, 0.0397, 0.2656], ["Zr", 0.6588, 0.5749, 0.2355], ["O", 0.0579, 0.003, 0.7575], ["Zr", 0.5924, 0.2649, 0.846], ["O", 0.1885, 0.9898, 0.5358], ["Ga", 0.372, 0.9626, 0.1998], ["O", 0.0032, 0.1047, 0.369], ["Ga", 0.8712, 0.6838, 0.8974], ["Ga", 0.3926, 0.4535, 0.916], ["O", 0.7137, 0.7671, 0.5759], ["O", 0.9212, 0.4152, 0.2346], ["O", 0.6111, 0.0795, 0.5879], ["O", 0.7545, 0.1981, 0.7815], ["Ga", 0.5625, 0.038, 0.0289], ["Ga", 0.0935, 0.7037, 0.2995], ["O", 0.8816, 0.0717, 0.9469], ["O", 0.6913, 0.6851, 0.886], ["O", 0.0691, 0.2305, 0.8797], ["O", 0.8124, 0.9468, 0.7557], ["O", 0.6837, 0.4101, 0.9171], ["Ga", 0.3528, 0.0139, 0.5451], ["Zr", 0.4329, 0.9293, 0.8188], ["O", 0.2918, 0.8558, 0.8881], ["O", 0.229, 0.2847, 0.0892], ["O", 0.4814, 0.5122, 0.7956], ["O", 0.5306, 0.8826, 0.9627], ["O", 0.0423, 0.7251, 0.1471], ["O", 0.0967, 0.9542, 0.043], ["O", 0.7134, 0.3269, 0.5346], ["Zr", 0.2211, 0.58, 0.5258], ["O", 0.949, 0.3265, 0.724], ["O", 0.0813, 0.8625, 0.3421], ["Ga", 0.6602, 0.7964, 0.0039], ["Ga", 0.8388, 0.8226, 0.6624], ["Ga", 0.7481, 0.074, 0.6745], ["O", 0.471, 0.3816, 0.4803], ["O", 0.5982, 0.1724, 0.3812], ["O", 0.2427, 0.6246, 0.0335], ["O", 0.4085, 0.0716, 0.079], ["O", 0.4481, 0.3046, 0.9585], ["O", 0.7712, 0.5863, 0.0941], ["Ga", 0.9032, 0.8075, 0.1422], ["Zr", 0.9828, 0.9397, 0.8944], ["Ga", 0.1958, 0.4646, 0.0645], ["Zr", 0.8045, 0.7572, 0.4212], ["O", 0.3307, 0.0339, 0.7098], ["O", 0.2999, 0.4175, 0.6518], ["O", 0.1479, 0.7291, 0.567], ["Zr", 0.8581, 0.4417, 0.0529], ["O", 0.6883, 0.9484, 0.1058], ["O", 0.0432, 0.4198, 0.0466], ["O", 0.8976, 0.6953, 0.7353], ["O", 0.8517, 0.2709, 0.0118], ["O", 0.8357, 0.8144, 0.9919], ["O", 0.7369, 0.9496, 0.392], ["Ga", 0.3009, 0.2976, 0.5311], ["Ga", 0.6114, 0.2566, 0.2413], ["Ga", 0.5605, 0.2417, 0.5313], ["Zr", 0.5285, 0.7405, 0.5545], ["O", 0.4628, 0.9111, 0.4908], ["O", 0.5769, 0.7277, 0.14], ["O", 0.9072, 0.9637, 0.1864], ["O", 0.5936, 0.568, 0.6025], ["O", 0.8626, 0.4954, 0.5829], ["O", 0.1783, 0.2287, 0.6377], ["O", 0.5294, 0.306, 0.69], ["Ga", 0.6335, 0.8511, 0.2433], ["Ga", 0.1726, 0.0723, 0.679], ["O", 0.907, 0.5253, 0.8845], ["O", 0.0364, 0.767, 0.9072], ["Ga", 0.4618, 0.468, 0.6341], ["Zr", 0.3902, 0.6408, 0.1497], ["Ga", 0.5818, 0.0149, 0.427], ["Zr", 0.0851, 0.0134, 0.2348], ["O", 0.2494, 0.4033, 0.4182], ["O", 0.9638, 0.6446, 0.3857], ["O", 0.4476, 0.2905, 0.2302], ["O", 0.8064, 0.1802, 0.2805]]}, "structure_after_r2scan": {"lattice_angstrom": [[11.447, -0.201, -0.019], [-0.201, 11.19, 0.135], [-0.019, 0.135, 11.351]], "sites_fractional": [["Zr", 0.8174, 0.1031, 0.1155], ["Ga", 0.852, 0.0728, 0.4134], ["Ga", 0.7003, 0.4856, 0.5386], ["Ga", 0.3943, 0.414, 0.3193], ["Ga", 0.8909, 0.2288, 0.8618], ["O", 0.39, 0.1697, 0.5063], ["O", 0.9259, 0.8633, 0.5306], ["O", 0.698, 0.405, 0.1908], ["Ga", 0.3846, 0.2323, 0.0884], ["O", 0.479, 0.5562, 0.998], ["O", 0.0108, 0.1799, 0.1606], ["O", 0.7502, 0.5551, 0.3923], ["Ga", 0.9101, 0.4939, 0.4009], ["O", 0.6141, 0.7488, 0.383], ["O", 0.3101, 0.4888, 0.1887], ["O", 0.23, 0.4274, 0.8951], ["O", 0.5214, 0.9597, 0.2705], ["O", 0.194, 0.6135, 0.364], ["O", 0.853, 0.13, 0.5652], ["Ga", 0.9364, 0.5336, 0.7239], ["O", 0.3885, 0.6229, 0.5463], ["Ga", 0.5936, 0.5584, 0.8703], ["Ga", 0.0892, 0.8621, 0.5107], ["Ga", 0.0885, 0.2538, 0.0375], ["O", 0.6462, 0.1684, 0.0999], ["O", 0.0889, 0.5099, 0.6719], ["Zr", 0.1387, 0.3588, 0.7538], ["O", 0.326, 0.8079, 0.1543], ["O", 0.9609, 0.3439, 0.4544], ["Ga", 0.962, 0.2656, 0.3054], ["O", 0.7814, 0.7587, 0.2468], ["Zr", 0.1839, 0.79, 0.0134], ["Ga", 0.8671, 0.2984, 0.5844], ["O", 0.5439, 0.0851, 0.8694], ["O", 0.4992, 0.551, 0.267], ["O", 0.4957, 0.8154, 0.7088], ["O", 0.2532, 0.0365, 0.2626], ["Zr", 0.6705, 0.5772, 0.228], ["O", 0.0575, 0.9912, 0.7595], ["Zr", 0.5865, 0.2654, 0.8315], ["O", 0.1911, 0.9905, 0.536], ["Ga", 0.3733, 0.9597, 0.2027], ["O", 0.008, 0.1074, 0.3731], ["Ga", 0.8622, 0.674, 0.9076], ["Ga", 0.387, 0.4495, 0.9036], ["O", 0.7139, 0.7708, 0.5809], ["O", 0.9326, 0.425, 0.2504], ["O", 0.6076, 0.0797, 0.5852], ["O", 0.7491, 0.1979, 0.7798], ["Ga", 0.5629, 0.0367, 0.0291], ["Ga", 0.0834, 0.7038, 0.306], ["O", 0.8808, 0.0752, 0.9516], ["O", 0.6902, 0.6882, 0.8835], ["O", 0.0628, 0.2305, 0.8822], ["O", 0.8063, 0.9463, 0.7598], ["O", 0.6655, 0.4173, 0.8803], ["Ga", 0.3553, 0.0126, 0.5455], ["Zr", 0.4336, 0.9264, 0.8198], ["O", 0.2902, 0.8586, 0.8938], ["O", 0.2361, 0.2833, 0.0897], ["O", 0.4593, 0.5247, 0.7794], ["O", 0.5288, 0.8774, 0.9654], ["O", 0.0403, 0.7248, 0.1521], ["O", 0.1022, 0.9607, 0.0473], ["O", 0.7113, 0.3245, 0.5405], ["Zr", 0.2167, 0.5802, 0.5331], ["O", 0.944, 0.3296, 0.728], ["O", 0.0832, 0.864, 0.3462], ["Ga", 0.6643, 0.802, 0.998], ["Ga", 0.8404, 0.8234, 0.6698], ["Ga", 0.7408, 0.0709, 0.6767], ["O", 0.4879, 0.394, 0.4677], ["O", 0.5971, 0.1774, 0.3757], ["O", 0.2474, 0.6245, 0.0291], ["O", 0.4113, 0.0695, 0.0785], ["O", 0.4441, 0.3007, 0.9462], ["O", 0.7987, 0.5994, 0.0891], ["Ga", 0.8996, 0.7989, 0.1421], ["Zr", 0.9843, 0.9422, 0.9054], ["Ga", 0.2037, 0.4639, 0.0694], ["Zr", 0.8003, 0.7612, 0.427], ["O", 0.3333, 0.0321, 0.7096], ["O", 0.2914, 0.4151, 0.6415], ["O", 0.1556, 0.7329, 0.5741], ["Zr", 0.8736, 0.4422, 0.074], ["O", 0.6908, 0.948, 0.1039], ["O", 0.0513, 0.416, 0.0584], ["O", 0.8967, 0.6947, 0.745], ["O", 0.8446, 0.2792, 0.0119], ["O", 0.8375, 0.8181, 0.9895], ["O", 0.7383, 0.9523, 0.3925], ["Ga", 0.2843, 0.2861, 0.5308], ["Ga", 0.6179, 0.261, 0.2329], ["Ga", 0.5551, 0.2442, 0.5242], ["Zr", 0.5291, 0.7423, 0.5554], ["O", 0.4609, 0.9119, 0.4881], ["O", 0.5867, 0.7242, 0.1343], ["O", 0.9105, 0.9591, 0.1856], ["O", 0.5951, 0.5704, 0.6089], ["O", 0.8576, 0.5019, 0.5845], ["O", 0.1709, 0.2207, 0.6424], ["O", 0.5162, 0.3082, 0.6798], ["Ga", 0.6336, 0.8499, 0.2424], ["Ga", 0.1753, 0.0609, 0.683], ["O", 0.9088, 0.5185, 0.8912], ["O", 0.0368, 0.7695, 0.9176], ["Ga", 0.4555, 0.469, 0.621], ["Zr", 0.4039, 0.6399, 0.1348], ["Ga", 0.5843, 0.0165, 0.4234], ["Zr", 0.086, 0.0165, 0.2359], ["O", 0.256, 0.3856, 0.4079], ["O", 0.9524, 0.6544, 0.3959], ["O", 0.4584, 0.2968, 0.2184], ["O", 0.814, 0.1829, 0.2836]]}, "run_times": ["r²SCAN and HSE06 on the channel's crystal in our DFT code (8 atoms): 26 s on 16 vCPUs (Intel Xeon).", "melt, quench and vibrations of the glass with PET-MAD, 6 runs (114 atoms): 2,698 to 2,878 s each on 4 vCPUs (AMD EPYC).", "r²SCAN relaxation of the glass in our DFT code, 6 runs (114 atoms): 90 to 799 s each on 16 vCPUs (AMD EPYC, Intel Xeon).", "levels of the glass in our DFT code, once with HSE06 and twice with dielectric-dependent PBE0, 6 runs (114 atoms): 331 to 737 s each on 16 vCPUs (AMD EPYC, Intel Xeon).", "melt and quench of the insulator on the channel with PET-MAD, 10 runs (226 atoms): 751 to 1,454 s each on 16 vCPUs (AMD EPYC, Intel Xeon).", "r²SCAN relaxation of the stack in our DFT code, 10 runs (226 atoms): 210 to 406 s each on 16 vCPUs (AMD EPYC, Intel Xeon)."]}